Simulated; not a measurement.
{"formula": "RbCr(C2O4)2·2H2O", "space_group": "C2/m", "property": "Bader charges", "method": {"name": "r²SCAN+U (U = 1 eV on Cr), with Bader's analysis of the density", "program": "our DFT code", "known_error": "In our tests on over 100 crystals, our DFT code's and VASP's mean charges of an element differed by 0.01 e in the median, and by about 0.3 e at most, in perchlorates, where our DFT code's match a calculation with all the electrons."}, "notes": ["A Bader charge is not an oxidation state: in a salt it's usually smaller, and in an alloy it also counts how the atoms share the space.", "Our own script averages the atoms' charges, and gives any maximum of the density on a bond between two like atoms of a non-metal or metalloid to those atoms.", "The remaining notes are on the crystal's structure and ground state.", "In our tests on oxides, the gap in r²SCAN with a U missed measured ones by 0.5 eV on average, and was about as often too wide as too narrow.", "r²SCAN+U can choose the wrong magnetic order, or give one to a crystal that really has none."], "caution": "The crystal's structure or ground state is in some doubt; see the notes after the results.", "values": {"mean_charges_e": {"Rb": 0.92, "Cr": 1.94, "H": 0.66, "C": 1.73, "O": -1.24}, "mean_basin_volumes_Å3": {"Rb": 27.3, "Cr": 7.8, "H": 1.5, "C": 5.4, "O": 16.8}}, "structure": {"cell": {"a": 6.648, "b": 7.22, "c": 10.214, "beta": 91.55}, "sites": [["Rb", "2a", 0, 0, 0], ["Cr", "2d", 0, 0.5, 0.5], ["H", "8j", 0.1521, 0.1122, 0.4028], ["C", "8j", 0.129, 0.3922, 0.2541], ["O", "4i", 0.2107, 0, 0.4444], ["O", "8j", 0.064, 0.3204, 0.3622], ["O", "8j", 0.1883, 0.3047, 0.1612]], "relaxed_in": "r²SCAN+U (U = 1 eV on Cr)", "starting_structure": "a measured one from the Crystallography Open Database"}, "ground_state": {"method": "r²SCAN+U", "program": "our DFT code", "energy_above_hull_meV_per_atom": 46, "magnetic_order": "ferromagnetic", "kind_of_order_is_decided_in_this_method": false}, "notes_on_the_results": {"notes": ["The basins leave out 6% of the cell, where the density is under 0.001 electrons per bohr³.", "The remaining notes are on the crystal's structure and ground state.", "The magnetic order is undecided, since the lowest states are too close to rank with confidence.", "The gap depends on the order: in r²SCAN+U and on the same k-points, another state, with opposed spins and no net moment, has a gap that is 0.08 eV wider."]}, "run_times": {"this_property": ["Our DFT code, r²SCAN+U single point with Bader charges (20 atoms, 192 k-points, spin-polarised): 21 s on 16 vCPUs (AMD EPYC)."]}}